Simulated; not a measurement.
{"formula": "V2(PO4)(P2O7)", "space_group": "P-1", "property": "refractive index and optical absorption", "method": {"name": "r²SCAN+U by independent particles, moved to HSE06's gap, without excitons, local fields, phonons or spin–orbit coupling", "program": "dft", "known_error": "We have no test on magnets, and in our tests on 54 other crystals with direct gaps over 1.2 eV, it missed the refractive index measured below the gap by 3% on average."}, "notes": ["HSE06 can hold up moments and open a false gap in a compound that is really a metal, as many with one d electron or a mixed valence are.", "The onsets share the error of HSE06's gap. In our tests on seven magnetic oxides of Ti or V, HSE06's gap was 0.9 to 2.2 eV wider than the measured one.", "Coordinates of k are in the reciprocal axes of the conventional cell.", "The remaining notes are on the crystal's structure and ground state.", "In our tests on oxides, the gap in r²SCAN with a U missed measured ones by 0.5 eV on average, and was about as often too wide as too narrow.", "r²SCAN+U can choose the wrong magnetic order, or give one to a crystal that really has none.", "With a U, an order of the d orbitals can distort a crystal far more than it really does."], "caution": "Some of these results are doubtful; see the notes after them.", "structure": {"cell": {"a": 7.157, "b": 7.18, "c": 8.823, "alpha": 70.61, "beta": 71.27, "gamma": 71.92}, "sites": [["V", "2i", 0.1096, 0.1418, 0.036], ["V", "2i", 0.3679, 0.3871, 0.4585], ["P", "2i", 0.0401, 0.4567, 0.2532], ["P", "2i", 0.3237, 0.9503, 0.7115], ["P", "2i", 0.4578, 0.8336, 0.2093], ["O", "2i", 0.0108, 0.6415, 0.0988], ["O", "2i", 0.0519, 0.2661, 0.2058], ["O", "2i", 0.1399, 0.5172, 0.6029], ["O", "2i", 0.1471, 0.9666, 0.8713], ["O", "2i", 0.2361, 0.4542, 0.2852], ["O", "2i", 0.2555, 0.8973, 0.164], ["O", "2i", 0.2783, 0.125, 0.5677], ["O", "2i", 0.3657, 0.222, 0.9316], ["O", "2i", 0.3808, 0.7432, 0.6829], ["O", "2i", 0.4618, 0.6644, 0.3702], ["O", "2i", 0.4865, 0.0269, 0.2418]], "relaxed_in": "r²SCAN+U (U = 1 eV on V)", "starting_structure": "a calculated one from the Materials Project"}, "values": {"refractive_index_at_long_wavelengths": 2.02, "electronic_permittivity": 4.11, "refractive_index_at_589_nm": 1.33, "refractive_index_at_589_nm_by_polarisation": {"at 30° from c": 0.84, "at 24° from a": 1.47, "at 43° from b": 1.68}, "birefringence_at_long_wavelengths": 0.392, "birefringence_at_589_nm": 0.84, "abbe_number": null, "onset_of_direct_absorption_at_1_per_μm_eV": 1.42, "onset_above_band_gap_eV": 0.01, "onset_of_direct_absorption_at_10_per_μm_eV": 1.43, "direct_absorption_at_589_nm_per_μm": 10, "efficiency_of_an_ideal_solar_cell_0.5_μm_thick_by_direct_absorption_percent": 28.8}, "ground_state": {"method": "r²SCAN+U", "program": "dft", "energy_above_hull_meV_per_atom": 8, "magnetic_order": "ferromagnetic", "kind_of_order_is_decided_in_this_method": false}, "notes_on_the_results": {"notes": ["Every transition is moved up by 1.12 eV, which makes the least direct gap 1.42 eV, as in HSE06. That is also its band gap, to within 0.02 eV.", "The transition across r²SCAN+U's least direct gap, at a point near k = (−0.31, 0.28, 0.32), is weak: its Kane energy 2|p|²/m is 0.02 eV, as a mean over polarisations. No transition at that point up to 3.0 eV higher has a mean Kane energy of 1 eV. But absorption is strong just above that gap, so the transition across the least direct gap doesn't describe the edge.", "The polarisations' onsets lie close together: their spread, from where one reaches 1 per μm to where all do, is 0.02 eV.", "Up to 8 eV, the mean ε₂, smoothed, has peaks of 3.4 at 1.6 eV, 0.31 at 2.7 eV, 1.8 at 4.9 eV and 2.2 at 7.7 eV.", "Light of 589 nm lies above the direct gap, so the index there is the real part of a complex one, which we haven't tested and which can change fast with the wavelength. The mean index rises by 0.2651 from 656 to 486 nm, for an Abbe number of 1.2, which doesn't count, since the crystal absorbs at or near those wavelengths.", "The mean indices, the absorption, its onsets and the efficiency are from n and k averaged over the three principal polarisations, whose permittivities are the eigenvalues of the complex tensor. The electronic permittivity is the mean of those eigenvalues in the static limit, and so needn't be the mean index squared. At 589 nm the three polarisations have indices of 0.94, 1.36 and 1.68, and coefficients 4πk/λ of 25, 4.1 and 1.1 per μm. The principal polarisations aren't all linear here, so their indices differ from those of linear ones, which give the birefringence. Where the polarisations differ much, a real film or powder can be far from their mean, depending on its grains' size and orientation. Strong transitions at lower photon energies push at least one polarisation's ε₁ near or below zero there. Local fields and those transitions' lifetimes would move and weaken that resonance, so the values at this wavelength are only rough.", "Sunlight (AM1.5G) offers 32.8 mA/cm² above the band gap of 1.40 eV, of which a film 500 nm thick on a mirror, with no reflection at its front, absorbs 28.4. With only the radiative loss of a perfect absorber with that gap, a film's efficiency would be 28.8%. That is as uncertain as the absorption near the edge.", "The shift exceeds the gap that it corrects, so the strength of the absorption near the edge is uncertain. Where that absorption is strong, the index is uncertain too, even at long wavelengths. In a magnet one shift for all transitions is crude, and those within an ion's own shell, which colour many such crystals, are missing.", "The remaining notes are on the crystal's structure and ground state.", "The crystal's relaxation began in space group C2/c with 32 atoms in the primitive cell, and didn't keep that symmetry.", "The magnetic order is undecided, since an order that lay near or below parallel spins in rougher runs has no final run on this structure."]}, "run_times": {"this_property": ["HSE06 single point with band energies (32 atoms, 3×3×3 k-mesh, bands at 13 k-points, spin-polarised): 3.1 min on 16 vCPUs (AMD EPYC).", "r²SCAN+U single point with independent-particle optics, 2 runs (32 atoms, 288 k-points, spin-polarised): 7.7 min (1 k-point for the optics, 57 empty bands) and 84 min (109 empty bands) on 16 vCPUs (AMD EPYC).", "Together these used 25 vCPU-hours."]}}